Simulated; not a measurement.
{"formula": "FeGeF4", "space_group": "C2/c", "property": "refractive index and optical absorption", "method": {"name": "r²SCAN+U+rVV10 by independent particles, moved to HSE06's gap, without excitons, local fields, phonons or spin–orbit coupling", "program": "dft", "known_error": "We have no test on magnets, and in our tests on 54 other crystals with direct gaps over 1.2 eV, it missed the refractive index measured below the gap by 3% on average."}, "notes": ["In a magnet one shift for all transitions is crude, and those within an ion's own shell, which colour many such crystals, are missing. Local fields would lower the index and the absorption most for light polarised perpendicular to its layers. In our tests on four layered semiconductors, that index less the one within the layers was 0.2 to 0.6 too high, so a large birefringence may be half the real one, and a small one many times too small or of the wrong sign.", "The onsets share the error of HSE06's gap. In our tests on 44 magnetic insulators of 3d metals, HSE06 missed the measured gap, mostly an edge of absorption, by 0.7 eV on average, and was usually too wide.", "The remaining notes are on the crystal's structure and ground state.", "In our tests on five chlorides and bromides, the gap in r²SCAN with a U was up to 1.5 eV too narrow. We have tested no fluoride, whose gap may be several eV too narrow.", "r²SCAN+U+rVV10 can choose the wrong magnetic order, or give one to a crystal that really has none."], "values": {"refractive_index_at_long_wavelengths": 1.73, "electronic_permittivity": 2.98, "refractive_index_at_589_nm": 1.77, "refractive_index_at_589_nm_by_polarisation": {"nearly perpendicular to the bc plane": 1.72, "along b": 1.74, "at 10° from c": 1.86}, "birefringence_at_long_wavelengths": 0.11, "birefringence_at_589_nm": 0.14, "abbe_number": 21, "onset_of_direct_absorption_at_1_per_μm_eV": 4.05, "onset_above_band_gap_eV": 0.43, "onset_of_direct_absorption_at_10_per_μm_eV": 4.49, "direct_absorption_at_589_nm_per_μm": 0, "efficiency_of_an_ideal_solar_cell_0.5_μm_thick_by_direct_absorption_percent": 0.1}, "structure": {"cell": {"a": 6.869, "b": 13.56, "c": 4.599, "beta": 129.04}, "sites": [["Fe", "4e", 0, 0.1854, 0.25], ["Ge", "4e", 0, 0.5884, 0.25], ["F", "8f", 0.1425, 0.3087, 0.6404], ["F", "8f", 0.1839, 0.1095, 0.7094]], "relaxed_in": "r²SCAN+U+rVV10 (U = 2.5 eV on Fe)", "starting_structure": "a calculated one from the Alexandria database"}, "ground_state": {"method": "r²SCAN+U+rVV10", "program": "dft", "energy_above_hull_meV_per_atom": 131, "magnetic_order": "antiferromagnetic"}, "notes_on_the_results": {"notes": ["Every transition is moved up by 0.61 eV, which makes the least direct gap 3.62 eV, as in HSE06. That is also its band gap.", "The transition across r²SCAN+U+rVV10's least direct gap is weak: its Kane energy 2|p|²/m is 0.01 eV, as a mean over polarisations. The first transition at that point whose mean Kane energy is 1 eV or more lies 1.06 eV higher.", "Direct absorption that is under 1 per μm, but can still matter in a thick piece, begins at the least direct gap of 3.62 eV.", "Some polarisation reaches 1 per μm at 4.01 eV, and at 4.14 eV all of them do, a spread of 0.13 eV. The first polarisation lies at 6° from c and the last at 5° from b, 89° apart.", "Up to 11 eV, the mean ε₂, smoothed by 0.1 eV, has peaks of 2.6 at 4.7 eV, 2.3 at 6.0 eV, 2.8 at 8.0 eV and 1.9 at 9.8 eV."]}, "run_times": {"this_property": ["HSE06 single point with band energies (24 atoms, 18 k-points, bands at 8 k-points, spin-polarised): 79 s on 16 vCPUs (AMD EPYC).", "r²SCAN+U+rVV10 single point with independent-particle optics, 2 runs (24 atoms, 120 k-points, spin-polarised): 2.3 min (1 k-point for the optics, 58 empty bands) and 37 min (92 empty bands, k·p interpolation between the k-points) on 16 vCPUs (AMD EPYC).", "Together these used 11 vCPU-hours."]}}